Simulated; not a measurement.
{"formula": "Cs2PdSe8", "space_group": "I4_1/acd", "property": "relaxed structure and ground state", "method": {"name": "r²SCANh", "program": "dft", "in_general": "The crystal is relaxed with density functional theory in a plane-wave PAW code, using r²SCANh, a hybrid of r²SCAN with a tenth of exact exchange, with spin. DFT starts from a learned potential's guess (PET-MAD or PET-OMat) where that lies near the starting structure, and from the starting structure too where the guess goes far. A few collinear magnetic orders are tried wherever a moment survives, and the relaxation keeps the starting symmetry unless such an order lowers it. All this is at 0 K, for perfectly ordered crystals, without zero-point energy, spin–orbit coupling, a Hubbard U or long-range dispersion forces. Here r²SCAN relaxes each crystal first and searches its magnetic orders. r²SCANh then relaxes it again on a coarser k-mesh, and its energy is corrected to the usual mesh by the change that r²SCAN shows between the two. That leaves an error of about 2 meV per atom in an insulator, and up to 20 in a metal. Where both functionals give a crystal no moments and a gap of over 0.15 eV, and r²SCAN shows that the coarser mesh displaces its structure, that is corrected in the same way."}, "structure": {"origin_choice": 2, "cell": {"a": 15.195, "c": 13.15}, "sites": [["Cs", "16f", 0.1168, 0.3668, 0.125], ["Pd", "8a", 0, 0.25, 0.375], ["Se", "32g", 0.0293, 0.0917, 0.8831], ["Se", "32g", 0.092, 0.0045, 0.3399]], "relaxed_in": "r²SCANh", "starting_structure": "a calculated one from the Materials Project", "before_relaxation": {"space_group": "I4_1/acd", "origin_choice": 2, "cell": {"a": 15.221, "c": 13.165}, "sites": [["Cs", "16f", 0.1156, 0.3656, 0.125], ["Pd", "8a", 0, 0.25, 0.375], ["Se", "32g", 0.0289, 0.0917, 0.8841], ["Se", "32g", 0.0928, 0.0047, 0.3404]]}}, "values": {"volume_Å3_per_atom": 34.5, "density_g_per_cm3": 4.39, "formation_energy_eV_per_atom": -0.613, "band_gap_eV": 2.07, "least_direct_gap_eV": 2.07, "magnetic_order": "none"}, "notes_on_the_results": {"notes": ["Relaxed Cs₂PdSe₈: space group I4_1/acd, 44 atoms in the primitive cell, 34.50 Å³ per atom, 4.39 g/cm³", "Neighbours: Cs has 10 Se at 3.67 to 4.25 Å and 2 Pd at 4.14 Å [2 more Se at 4.68 Å]. Pd has 4 Se at 2.45 Å [PdSe₄ square]. Se1 has 1 Se at 2.34 Å, 1 Pd at 2.45 Å (Se–Se–Pd 114°) and 3 Cs (1 at 3.67, 1 at 3.70 and 1 at 3.93 Å). Se2 has 2 Se at 2.34 and 2.37 Å (106° apart) and 2 Cs at 3.83 and 4.25 Å.", "Formation energy: −0.613 eV per atom, from bcc Cs (space group Im-3m), fcc Pd (space group Fm-3m, ferromagnetic in the lowest state that our search found in r²SCANh, unlike the real metal) and trigonal Se (space group P3_121).", "Magnetism: no moments.", "r²SCAN had relaxed the crystal to 34.61 Å³ per atom.", "Band gap (r²SCANh): 2.07 eV, direct, at the zone-boundary point k = (1, 0, 0). On this structure r²SCAN's gap is 1.48 eV, and direct. Here k is in the reciprocal axes of the conventional cell."]}, "run_times": {"this_calculation": ["The learned potential PET-MAD, first guess at the structure, which DFT may not use (44 atoms): 11 s on 4 vCPUs (Intel Xeon).", "r²SCAN single point, 3 runs (44 atoms): from 21 s (3×3×3 k-mesh) to 33 s (2×2×2 k-mesh, spin-polarised) on 16 vCPUs, summing to 77 s.", "r²SCAN single point (44 atoms, 4 k-points): 24 s on 4 vCPUs (AMD EPYC).", "r²SCAN relaxation (44 atoms, 2×2×2 k-mesh, 5 steps): 56 s on 16 vCPUs (Intel Xeon).", "r²SCANh relaxation (44 atoms, 4 k-points, 5 steps): 2.8 min on 32 vCPUs (AMD EPYC).", "r²SCAN single point with band energies, 2 runs (44 atoms, 2×2×2 k-mesh): 19 s (bands at 3 k-points) and 24 s (bands at 10 k-points) on 16 vCPUs.", "r²SCANh single point (44 atoms, 4 k-points): 47 s on 32 vCPUs (AMD EPYC).", "Together these used 2.7 vCPU-hours."]}}